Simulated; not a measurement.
{"formula": "Sr2RhRuO6", "space_group": "C2/m", "property": "relaxed structure and formation energy", "method": {"name": "r²SCAN", "program": "dft", "known_error": "On oxides and halides in our tests, it missed measured formation enthalpies by 0.07 eV per atom and volumes by 1% on average. Its competing phases and elements may have used any of our builds. Put on one zero, their energies agreed within 0.13 meV per atom in nine of ten, but about one magnetic run in fifty ended in another state."}, "notes": ["A learned potential took the relaxation's first steps, and DFT finished it. No distortion of lower symmetry was looked for, except any that an order of spins or orbitals brings, so the crystal may be unstable against one.", "The hull is built from a list of measured and predicted phases of these elements, in the same method. Most of those were relaxed by a learned potential and then loosely by DFT, which in a few left the potential's cell as it was.", "In our tests the cohesive energies of 22 transition metals missed by 0.4 eV per atom on average, and a compound carries its elements' errors in proportion.", "A label such as Sr1 counts that element's sites, in the structure's order.", "The formation energy is relative to fcc Sr (ferromagnetic in r²SCAN, unlike the real metal; the moments lower that metal by about 8 meV per Sr atom), fcc Rh, hcp Ru and O₂ molecules.", "Our list of phases has no other structure of this formula, so none was compared.", "Its gap is called direct or indirect in the zone of the magnetic cell, which is twice as large as the crystal's primitive cell and folds its bands.", "The calculation leaves out spin–orbit coupling, which is strong on Ru, and can change or remove the moments, and with them the order and any gap.", "r²SCAN can choose the wrong magnetic order, or give one to a crystal that really has none."], "caution": "Some of these results are doubtful; see the notes after them.", "values": {"formation_energy_eV_per_atom": -1.98, "energy_above_hull_meV_per_atom": 0, "cohesive_energy_eV_per_atom": 5.22, "band_gap_eV": 0.49, "gap_is_direct": true, "least_direct_gap_eV": 0.49, "density_g_per_cm3": 6.19, "volume_Å3_per_atom": 12.76, "magnetic_order": "antiferromagnetic", "kind_of_order_is_decided_in_this_method": true, "net_moment_μB_per_formula_unit": 0.0, "dimensions_of_bonding": 3, "is_polar": false, "nearest_neighbours_Å": {"Ru–O": 1.96, "Rh–O": 2.02, "Sr–O": 2.46}, "neighbours": {"Sr1": "11 O (9 at 2.55 to 2.85 and 2 at 3.23 Å) [1 more O at 3.60 Å]", "Sr2": "10 O (5 at 2.46 to 2.56 and 5 at 2.88 to 3.12 Å) [2 more O at 3.26 Å]", "Rh": "6 O (2 at 2.02, 3 at 2.03 and 1 at 2.05 Å) [RhO₆ octahedron, angles 81 to 97°]", "Ru1 and Ru2": "6 O at 1.96 to 1.98 Å [RuO₆ octahedron, angles 83 to 97°]", "O1": "1 Ru at 1.96 Å, 1 Rh at 2.03 Å (Ru–O–Rh 151°) and 3 Sr (1 at 2.46 and 2 at 2.88 Å)", "O2": "1 Ru at 1.96 Å, 1 Rh at 2.05 Å (Ru–O–Rh 81°) and 3 Sr (1 at 2.55 and 2 at 2.79 Å)", "O3": "1 Ru at 1.96 Å, 1 Rh at 2.03 Å (Ru–O–Rh 154°) and 3 Sr (1 at 2.50, 1 at 2.56 and 1 at 3.10 Å)", "O4": "1 Ru at 1.98 Å, 1 Rh at 2.02 Å (Ru–O–Rh 81°) and 4 Sr (3 at 2.56 to 2.85 and 1 at 3.23 Å)"}, "shortest_distances_of_other_pairs_Å": {"Rh–Ru": 2.61, "Sr–Ru": 3.29, "Sr–Rh": 3.32, "Sr–Sr": 3.66}, "lowest_mixture_of_other_formulas": [{"formula": "Sr4Ru2O9", "space_group": "P321", "share_of_atoms": 0.5, "formation_energy_eV_per_atom": -2.319, "structure_is_from": "the Materials Project"}, {"formula": "Sr3Rh16O32", "space_group": "P-1", "share_of_atoms": 0.17, "formation_energy_eV_per_atom": -1.254, "structure_is_from": "the Materials Project"}, {"formula": "SrRuO3", "space_group": "Pnma", "share_of_atoms": 0.167, "formation_energy_eV_per_atom": -2.052, "structure_is_from": "the Materials Project"}, {"formula": "SrRh2O4", "space_group": "Pnma", "share_of_atoms": 0.163, "formation_energy_eV_per_atom": -1.602, "structure_is_by_analogy": true}], "energy_above_that_mixture_meV_per_atom": -4}, "structure": {"cell": {"a": 9.692, "b": 5.562, "c": 10.359, "beta": 113.97}, "sites": [["Sr", "4i", 0.1285, 0, 0.3722], ["Sr", "4i", 0.2752, 0, 0.8566], ["Rh", "4i", 0.4286, 0, 0.2285], ["Ru", "2a", 0, 0, 0], ["Ru", "2d", 0, 0.5, 0.5], ["O", "4i", 0.2202, 0, 0.0688], ["O", "4i", 0.3667, 0, 0.6009], ["O", "8j", 0.0131, 0.2415, 0.1422], ["O", "8j", 0.1184, 0.2645, 0.6459]], "relaxed_in": "r²SCAN", "before_relaxation": {"source": "a calculated one from the Alexandria database", "space_group": "R-3m", "cell": {"a": 5.653, "c": 28.618}, "sites": [["Sr", "6c", 0, 0, 0.1221], ["Sr", "6c", 0, 0, 0.2875], ["Rh", "6c", 0, 0, 0.4128], ["Ru", "3a", 0, 0, 0], ["Ru", "3b", 0, 0, 0.5], ["O", "18h", 0.1617, 0.8383, 0.0404], ["O", "18h", 0.1628, 0.8372, 0.4564]]}}, "notes_on_the_results": {"notes": ["The crystal's relaxation began in space group R-3m with 20 atoms in the primitive cell, and didn't keep that symmetry.", "Through its 11 O, Sr1 shares faces with 7 Sr, 2 Rh and 3 Ru, edges with 1 Rh and 1 Ru, and corners with 6 Sr and 3 Rh. Through its 10 O, Sr2 shares faces with 4 Sr, 3 Rh and 1 Ru, edges with 2 Sr and 2 Ru, and corners with 6 Sr, 1 Rh and 3 Ru. Through its 6 O, Rh shares faces with 5 Sr and 1 Ru, an edge with 1 Sr, and corners with 4 Sr and 3 Ru. Through its 6 O, Ru1 shares faces with 2 Sr, edges with 6 Sr, and corners with 6 Rh. Through its 6 O, Ru2 shares faces with 6 Sr and 2 Rh, and corners with 6 Sr.", "Against the structure on which the magnetic orders were first compared, the lowest one's relaxation strains the crystal by up to 5.3% and shifts atoms by up to 0.60 Å.", "Without a U, the gap in r²SCAN of a compound with moments on an open d shell can be several times too narrow."]}, "run_times": {"relaxation_and_ground_state": ["The learned potential PET-MAD, first guess at the structure, which DFT may not use (20 atoms): 13 s on 4 vCPUs (AMD EPYC).", "r²SCAN single point, 13 runs (20 atoms): from 14 s (108 k-points, light settings) to 47 s (108 k-points, spin-polarised, light settings) on 4 vCPUs (Intel Xeon), summing to 6.2 min.", "r²SCAN single point, 18 runs (spin-polarised): from 9 s (20 atoms, 196 k-points, light settings) to 2.8 min (80 atoms, 50 k-points, light settings) on 16 vCPUs (Intel Xeon), summing to 14 min.", "r²SCAN relaxation, 8 runs (spin-polarised): from 21 s (20 atoms, 81 k-points, 7 steps) to 4.6 min (40 atoms, 80 k-points, 9 steps) on 16 vCPUs (Intel Xeon), summing to 12 min.", "r²SCAN single point with band energies, 3 runs (40 atoms, 96 k-points, spin-polarised): from 58 s (bands at 20 k-points) to 4.1 min (bands at 109 k-points) on 16 vCPUs (Intel Xeon), summing to 7.6 min.", "Together these used 9.2 vCPU-hours."]}}